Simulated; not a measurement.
{"formula": "Bi2I4O13", "space_group": "P2_12_12_1", "property": "relaxed structure and ground state", "method": {"name": "SCAN", "program": "VASP 6.6.1", "in_general": "The crystal is relaxed with density functional theory in VASP, a plane-wave PAW code, using SCAN, a meta-GGA functional, with spin. DFT starts from a learned potential's guess (PET-MAD or PET-OMat) where that lies near the starting structure, and from the starting structure too where the guess goes far. A few collinear magnetic orders are tried wherever a moment survives, and the relaxation keeps the starting symmetry unless such an order lowers it. All this is at 0 K, for perfectly ordered crystals, without zero-point energy, spin–orbit coupling, a Hubbard U or long-range dispersion forces. VASP gives the energies, forces and stresses, and our own optimiser moves the atoms and the cell, with the stress corrected for the finite cutoff.", "caveats": ["Spin–orbit coupling, which is left out, may narrow this gap. In our tests on 266 insulators with bismuth, pooled over methods from PBE and r²SCAN to hybrids and G₀W₀, it took 0.45 eV off the gap in the median, and up to 1.7."]}, "structure": {"cell": {"a": 5.734, "b": 12.355, "c": 16.917}, "sites": [["Bi", "4a", 0.2156, 0.1535, 0.1738], ["Bi", "4a", 0.2314, 0.5125, 0.2028], ["I", "4a", 0.0634, 0.1408, 0.9692], ["I", "4a", 0.121, 0.5476, 0.9271], ["I", "4a", 0.1855, 0.8278, 0.237], ["I", "4a", 0.2347, 0.8328, 0.9101], ["O", "4a", 0.0289, 0.0695, 0.3965], ["O", "4a", 0.0389, 0.5071, 0.5582], ["O", "4a", 0.0392, 0.6323, 0.4263], ["O", "4a", 0.0634, 0.1654, 0.5573], ["O", "4a", 0.077, 0.5342, 0.8202], ["O", "4a", 0.0863, 0.9415, 0.55], ["O", "4a", 0.085, 0.3309, 0.2016], ["O", "4a", 0.0854, 0.8448, 0.8144], ["O", "4a", 0.1011, 0.2897, 0.3892], ["O", "4a", 0.0918, 0.983, 0.2236], ["O", "4a", 0.1035, 0.1532, 0.8149], ["O", "4a", 0.1333, 0.6669, 0.2642], ["O", "4a", 0.1919, 0.7171, 0.5602]], "relaxed_in": "SCAN", "starting_structure": "a measured one from the Crystallography Open Database", "before_relaxation": {"space_group": "P2_12_12_1", "cell": {"a": 5.683, "b": 12.394, "c": 16.849}, "sites": [["Bi", "4a", 0.216, 0.1559, 0.175], ["Bi", "4a", 0.2277, 0.5123, 0.2027], ["I", "4a", 0.0604, 0.1405, 0.97], ["I", "4a", 0.1202, 0.547, 0.9276], ["I", "4a", 0.1887, 0.8279, 0.2353], ["I", "4a", 0.236, 0.8325, 0.9115], ["O", "4a", 0.0286, 0.0683, 0.3987], ["O", "4a", 0.0369, 0.5066, 0.5579], ["O", "4a", 0.0416, 0.632, 0.4238], ["O", "4a", 0.0634, 0.1642, 0.5576], ["O", "4a", 0.0818, 0.537, 0.8196], ["O", "4a", 0.0861, 0.9418, 0.5498], ["O", "4a", 0.0867, 0.3312, 0.2025], ["O", "4a", 0.0867, 0.8439, 0.8164], ["O", "4a", 0.0963, 0.2881, 0.3918], ["O", "4a", 0.0968, 0.9816, 0.2249], ["O", "4a", 0.1012, 0.1552, 0.8149], ["O", "4a", 0.1296, 0.6646, 0.2623], ["O", "4a", 0.1964, 0.7158, 0.5593]]}}, "values": {"volume_Å3_per_atom": 15.77, "density_g_per_cm3": 6.28, "formation_energy_eV_per_atom": -0.629, "band_gap_eV": 3.44, "least_direct_gap_eV": 3.44, "magnetic_order": "none"}, "measured": ["Measured at 163 K: a = 5.683 Å, b = 12.394 Å and c = 16.849 Å (Cao et al., Inorganic Chemistry, 2011; COD 4327180). The relaxed volume is 1.0% larger. In the measured cell, the relaxed fractional coordinates put every atom within 0.06 Å of its measured place."], "notes_on_the_results": {"notes": ["Relaxed Bi₂I₄O₁₃: space group P2_12_12_1, 76 atoms in the primitive cell, 15.77 Å³ per atom, 6.28 g/cm³", "Neighbours: Bi1 has 7 O at 2.25 to 2.66 Å [1 more O at 3.11 Å]. Bi2 has 8 O (5 at 2.24 to 2.40 and 3 at 2.70 to 2.97 Å). I1, I2 and I4 have 3 O at 1.81 to 1.87 Å [IO₃ trigonal pyramid]. I3 has 4 O at 1.81 to 2.06 Å. O1, O3 and O5 have 1 I at 1.83 to 1.87 Å and 1 Bi at 2.25 to 2.36 Å (I–O–Bi 120 to 143°). O2, O6 and O11 have 1 I at 1.81 Å and 1 Bi at 2.66 to 2.97 Å (I–O–Bi 116 to 120°). O4 and O9 have 1 I at 1.82 Å. O7, O10 and O12 have 1 I at 1.87 to 2.06 Å and 2 Bi at 2.24 to 2.40 Å. O8 has 1 I at 1.84 Å and 2 Bi at 2.64 and 2.70 Å. O13 has 1 I at 1.81 Å and 1 Bi at 2.56 Å (I–O–Bi 134°). The shortest Bi–Bi distance is 3.74 Å.", "Formation energy: −0.629 eV per atom, from rhombohedral Bi (space group R-3m), solid I₂ (space group Cmce) and O₂ molecules.", "Magnetism: no moments survive from a start with parallel spins.", "Band gap (SCAN): 3.44 eV, direct, at Γ. Spin–orbit coupling, which is left out, may narrow this gap. In our tests on 266 insulators with bismuth, pooled over methods from PBE and r²SCAN to hybrids and G₀W₀, it took 0.45 eV off the gap in the median, and up to 1.7."]}, "run_times": {"this_calculation": ["The learned potential PET-MAD, first guess at the structure, which DFT may not use (76 atoms): 23 s on 4 vCPUs (AMD EPYC).", "VASP, SCAN single point, 2 runs (76 atoms): 32 min (6 k-points, spin-polarised, light settings) and 44 min (20 k-points) on 16 vCPUs.", "The learned potential PET-OMat, finite-difference Hessian to precondition DFT's relaxation, 2 runs (76 atoms): 32 to 50 s each on 4 vCPUs.", "VASP, SCAN relaxation, unconverged (76 atoms, 6 k-points, 26 steps): 4.7 h on 16 vCPUs (AMD EPYC).", "VASP, SCAN relaxation (76 atoms, 6 k-points, 26 steps): 5.0 h on 16 vCPUs (Intel Xeon).", "VASP, SCAN single point with band energies (76 atoms, 8 k-points, bands at 36 k-points): 2.2 h on 16 vCPUs (Intel Xeon).", "Together these used 210 vCPU-hours."]}}